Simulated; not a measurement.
{"material": "amorphous SiO₂/largely crystalline HfO₂ with an oxide layer of 75% Po and 25% Ra", "family": "dipole layers between amorphous silica and largely crystalline hafnia", "design": {"dopant": "Ra", "codopant": "Po", "share": 75}, "added_cations_1e14_per_cm2": {"Po": 5.44, "Ra": 1.81}, "method": "Learned potentials made this structure. NEP89 quenched the two films, and PET-MAD relaxed them, and then, with every mass set to 25 u, melted the middle of the stack at 5000 K, held it at 3200 K for 4.5 ps, cooled it to 1400 K in 9 ps and then to 100 K, and relaxed it. r²SCAN at 500 eV (PAW, Γ point, dipole correction) then relaxed it for up to 12 steps, towards 0.12 eV/Å. Atoms tagged 0 stayed where the potentials put them, and those tagged 2 moved as one body. The undoped stacks' and crystalline oxides' values were calculated beforehand in the DFT code, with the same PAW files. A threshold shift is the vacuum step of a blank, which is the same stack with a layer of HfO₂, less this stack's.", "check_against_measurements": "This method missed its check: for six elements, differences between mean shifts were 0.32 V off, where 0.25 was allowed and predicting no change gives 0.44. That supports a large change's direction, and not its size. The other quantities are unchecked. No measured shift was compared for Po. No measured shift was compared for Ra.", "limits": "There is no silicon channel, gate metal or fixed charge, and the layer was put at the interface by hand. The potentials have no explicit long-range electrostatics. PET-MAD's energies favour large dipoles more than r²SCAN's do, so it probably exaggerates differences between layers. The slab's free faces can set its gap. The melt's height is fixed by an assumed volume for each oxide, which the added thickness mostly repeats.", "note": "This is one small glass. Its step scatters from glass to glass by 0.6 to 1.2 V, depending on the layer, so only the mean of many is a prediction. A state's shares are as the DFT code divides it among the atoms, and another division would give other shares.", "zero_of_the_shifts": "The blank only adds HfO₂ to HfO₂, which should shift nothing, yet its vacuum step lies 0.26 ± 0.05 V from that of the stack with no layer, for an unknown cause. So the zero of these shifts is unsure by about that much, and those from the blank were mostly more negative than the measured ones.", "threshold_shift_of_all_cells_V": {"mean": -1.266, "standard_error": 0.074, "cells": 126, "mean_from_the_stack_with_no_layer": -0.997}, "r2SCAN": {"vacuum_step_hafnia_less_silica_eV": 0.361, "slab_gap_eV": 2.45, "highest_filled_state_shares": {"Si": 0.0, "O": 0.92, "Hf": 0.06, "Po": 0.0, "Ra": 0.02}, "lowest_empty_state_shares": {"Si": 0.04, "O": 0.48, "Hf": 0.03, "Po": 0.45, "Ra": 0.0}, "threshold_shift_V": -1.627, "largest_force_left_eV_per_angstrom": 0.253, "dopants": {"Po": {"effective_coordination_number": 3.7, "oxygen_bond_angstrom": 2.086, "share_of_its_oxygens_on_Si": 0.57, "share_of_its_oxygens_on_Hf": 0.61}, "Ra": {"effective_coordination_number": 6.2, "oxygen_bond_angstrom": 2.744, "share_of_its_oxygens_on_Si": 0.07, "share_of_its_oxygens_on_Hf": 1.0}}, "Si_O_Si_bridges": 39, "oxygens_on_one_Si": 20, "O_O_bonds": 0}, "structure_from_the_learned_potentials": {"cell_angstrom": [10.5, 10.5, 30.0], "elements": "Si O Si O O O O O O Si O O Si O O O Si O O O Si O O O Si O O O O O Si O Si Si Si Si Si Si O O O O O Si Si O O O Si O O Si O Si Si O O Si O Si O O O O Si O O O O O Si O O O O Hf O O O O Hf O O Hf O Hf Hf O O O O O Hf O Hf O Hf O Hf Hf Hf O Hf O Hf O Hf O Hf O O Hf O O Hf O Hf O O O O O O Hf Hf Hf Hf O O O O Hf O O O O O O O O O Hf O O Po O O O O Po O Po O Ra Po O Po O O O O O O Po Ra O", "tags": "1101011001111011100000001111101011110001110010010010100110011011100100011222211212221212111121121112121222112221121122111211122112222222111122121111111111111111111111", "positions_angstrom": [[0.267, 3.866, 15.857], [7.774, 3.968, 11.873], [9.562, 9.841, 6.636], [0.083, 7.035, 10.99], [8.583, 8.67, 6.028], [3.541, 5.484, 10.123], [2.48, 10.225, 12.953], [3.155, 3.699, 8.191], [9.185, 4.072, 5.931], [5.765, 1.284, 17.213], [2.833, 0.266, 10.299], [9.917, 9.485, 12.192], [7.353, 7.568, 9.81], [2.905, 9.26, 7.924], [3.372, 8.28, 10.206], [5.986, 3.54, 10.004], [2.423, 9.391, 9.508], [1.441, 1.63, 7.626], [7.373, 2.01, 6.11], [2.531, 6.176, 7.641], [7.741, 3.559, 6.562], [5.068, 5.57, 7.92], [2.299, 7.861, 5.7], [6.284, 1.317, 8.382], [3.474, 0.31, 11.825], [1.256, 2.94, 9.926], [8.631, 8.423, 10.323], [7.947, 9.974, 14.702], [1.466, 4.891, 15.55], [8.574, 0.166, 7.653], [5.82, 4.102, 16.502], [7.752, 3.458, 8.218], [4.652, 8.355, 11.193], [6.963, 2.507, 9.238], [6.587, 4.704, 10.973], [8.314, 2.41, 11.803], [7.122, 0.737, 7.126], [2.515, 6.272, 6.023], [0.587, 4.054, 7.646], [6.223, 10.317, 16.746], [9.873, 2.144, 12.104], [5.372, 5.03, 11.974], [2.121, 0.061, 5.722], [1.067, 1.28, 6.058], [0.635, 6.187, 12.237], [4.037, 5.784, 5.546], [10.129, 0.573, 5.723], [0.824, 9.203, 9.851], [3.575, 5.255, 8.475], [0.416, 9.106, 7.148], [7.302, 5.983, 10.232], [7.108, 8.424, 6.727], [0.605, 2.304, 15.669], [5.492, 5.781, 6.36], [1.964, 9.177, 6.597], [6.049, 8.22, 10.445], [7.241, 3.991, 17.797], [1.657, 3.068, 8.363], [7.347, 8.009, 8.286], [3.708, 5.706, 11.791], [4.812, 8.982, 14.776], [6.373, 9.893, 6.567], [4.414, 7.181, 12.256], [3.194, 4.316, 12.703], [10.174, 8.587, 10.832], [0.985, 2.749, 5.348], [1.237, 5.369, 5.475], [8.002, 1.872, 10.298], [6.233, 7.219, 6.094], [6.572, 4.59, 6.034], [0.334, 4.105, 6.046], [6.238, 1.632, 18.778], [2.69, 9.087, 19.162], [2.319, 8.198, 22.831], [0.556, 3.265, 24.646], [4.068, 7.085, 23.118], [5.814, 5.678, 22.632], [4.757, 4.371, 17.757], [3.962, 1.323, 20.586], [7.572, 0.458, 24.583], [3.707, 2.956, 19.205], [4.064, 3.269, 24.644], [0.563, 0.456, 24.589], [4.062, 1.834, 23.12], [9.701, 3.837, 19.939], [0.568, 7.082, 23.124], [9.137, 5.739, 20.57], [7.56, 3.268, 24.642], [7.56, 1.677, 21.02], [1.726, 1.058, 18.571], [9.317, 1.478, 18.912], [2.419, 5.997, 18.516], [9.31, 4.418, 24.219], [2.367, 3.276, 17.525], [7.869, 2.998, 19.489], [2.306, 0.422, 22.634], [9.332, 0.257, 20.54], [8.436, 7.067, 15.771], [6.045, 0.265, 20.467], [2.31, 4.417, 24.219], [2.07, 0.116, 20.363], [5.812, 2.949, 22.824], [8.528, 5.284, 16.987], [4.061, 5.709, 24.586], [0.558, 1.831, 23.117], [4.074, 8.517, 24.646], [3.019, 5.278, 16.731], [0.586, 6.491, 20.815], [5.813, 4.419, 24.213], [7.568, 8.518, 24.644], [5.819, 8.202, 22.823], [6.651, 8.598, 15.531], [7.127, 7.777, 13.58], [9.311, 5.678, 22.638], [2.52, 5.617, 20.526], [4.486, 4.432, 15.387], [9.321, 9.67, 24.215], [9.322, 8.199, 22.831], [4.243, 4.389, 20.354], [4.141, 1.249, 17.464], [6.055, 2.483, 16.157], [0.573, 8.514, 24.652], [5.256, 9.343, 19.381], [2.335, 1.484, 16.335], [0.542, 2.746, 18.924], [7.563, 1.834, 23.113], [5.821, 9.667, 24.214], [7.417, 4.526, 20.55], [3.809, 7.002, 21.05], [5.816, 0.425, 22.632], [7.559, 5.71, 24.591], [7.568, 7.085, 23.118], [4.065, 0.458, 24.588], [2.309, 2.946, 22.834], [9.317, 0.424, 22.628], [2.304, 5.673, 22.636], [0.343, 9.505, 20.297], [0.251, 4.62, 12.018], [1.955, 3.598, 20.033], [3.274, 2.063, 14.723], [0.562, 5.706, 24.596], [2.32, 9.667, 24.22], [7.687, 9.712, 20.288], [9.31, 2.952, 22.826], [8.319, 6.079, 13.937], [7.826, 7.093, 21.092], [10.273, 6.718, 13.533], [3.86, 1.861, 11.998], [5.79, 7.688, 17.154], [7.868, 9.854, 12.719], [9.389, 4.458, 15.185], [2.85, 8.62, 14.436], [10.227, 4.06, 17.419], [5.866, 6.445, 19.694], [1.266, 2.878, 11.933], [6.837, 5.142, 15.738], [4.217, 9.08, 17.655], [2.211, 9.974, 15.881], [2.207, 6.405, 12.284], [7.508, 1.473, 12.844], [0.586, 1.53, 20.94], [2.991, 7.29, 16.234], [4.794, 9.836, 11.856], [4.616, 3.095, 13.625], [0.523, 7.995, 18.192], [8.928, 6.368, 18.585]]}, "structure_after_r2SCAN": {"cell_angstrom": [10.5, 10.5, 30.0], "elements": "Si O Si O O O O O O Si O O Si O O O Si O O O Si O O O Si O O O O O Si O Si Si Si Si Si Si O O O O O Si Si O O O Si O O Si O Si Si O O Si O Si O O O O Si O O O O O Si O O O O Hf O O O O Hf O O Hf O Hf Hf O O O O O Hf O Hf O Hf O Hf Hf Hf O Hf O Hf O Hf O Hf O O Hf O O Hf O Hf O O O O O O Hf Hf Hf Hf O O O O Hf O O O O O O O O O Hf O O Po O O O O Po O Po O Ra Po O Po O O O O O O Po Ra O", "tags": "1101011001111011100000001111101011110001110010010010100110011011100100011222211212221212111121121112121222112221121122111211122112222222111122121111111111111111111111", "positions_angstrom": [[0.489, 3.893, 15.622], [7.894, 3.974, 11.821], [9.562, 9.841, 6.636], [0.241, 6.938, 11.021], [8.583, 8.67, 6.028], [3.591, 5.518, 10.112], [2.607, 10.274, 12.848], [3.155, 3.699, 8.191], [9.185, 4.072, 5.931], [5.986, 1.301, 17.06], [2.959, 0.285, 10.229], [10.084, 9.424, 12.128], [7.524, 7.553, 9.792], [2.905, 9.26, 7.924], [3.667, 8.324, 10.114], [6.04, 3.541, 10.026], [2.587, 9.375, 9.514], [1.441, 1.63, 7.626], [7.373, 2.01, 6.11], [2.531, 6.176, 7.641], [7.741, 3.559, 6.562], [5.068, 5.57, 7.92], [2.299, 7.861, 5.7], [6.284, 1.317, 8.382], [3.612, 0.365, 11.75], [1.313, 2.976, 9.942], [8.876, 8.334, 10.174], [8.358, 9.974, 14.637], [1.687, 4.926, 15.346], [8.574, 0.166, 7.653], [6.066, 4.141, 16.344], [7.752, 3.458, 8.218], [4.872, 8.414, 11.192], [6.987, 2.491, 9.246], [6.713, 4.721, 10.933], [8.419, 2.404, 11.775], [7.122, 0.737, 7.126], [2.515, 6.272, 6.023], [0.587, 4.054, 7.646], [6.592, 10.383, 16.64], [9.993, 2.152, 12.004], [5.529, 5.139, 11.922], [2.121, 0.061, 5.722], [1.067, 1.28, 6.058], [0.83, 6.187, 12.321], [4.037, 5.784, 5.546], [10.129, 0.573, 5.723], [1.023, 9.095, 9.863], [3.575, 5.255, 8.475], [0.416, 9.106, 7.148], [7.442, 5.958, 10.144], [7.108, 8.424, 6.727], [0.857, 2.348, 15.352], [5.492, 5.781, 6.36], [1.964, 9.177, 6.597], [6.344, 8.252, 10.6], [7.42, 4.047, 17.605], [1.657, 3.068, 8.363], [7.347, 8.009, 8.286], [3.849, 5.749, 11.775], [5.054, 9.157, 14.686], [6.373, 9.893, 6.567], [4.552, 7.251, 12.243], [3.368, 4.315, 12.617], [10.36, 8.492, 10.813], [0.985, 2.749, 5.348], [1.237, 5.369, 5.475], [8.043, 1.851, 10.279], [6.233, 7.219, 6.094], [6.572, 4.59, 6.034], [0.334, 4.105, 6.046], [6.354, 1.749, 18.617], [2.867, 9.145, 18.944], [2.491, 8.232, 22.653], [0.728, 3.299, 24.468], [4.24, 7.119, 22.94], [5.985, 5.712, 22.454], [4.968, 4.426, 17.561], [4.128, 1.383, 20.41], [7.744, 0.492, 24.405], [3.927, 3.034, 19.083], [4.236, 3.303, 24.467], [0.734, 0.49, 24.411], [4.233, 1.868, 22.942], [9.877, 3.926, 19.707], [0.74, 7.116, 22.947], [9.332, 5.835, 20.4], [7.731, 3.302, 24.464], [7.726, 1.739, 20.842], [1.903, 1.099, 18.353], [9.48, 1.549, 18.758], [2.61, 6.014, 18.305], [9.482, 4.451, 24.042], [2.627, 3.288, 17.312], [8.038, 3.075, 19.352], [2.478, 0.455, 22.457], [9.494, 0.284, 20.367], [8.672, 7.087, 15.677], [6.213, 0.346, 20.331], [2.481, 4.451, 24.042], [2.219, 0.154, 20.196], [5.983, 2.983, 22.647], [8.78, 5.284, 16.859], [4.232, 5.742, 24.408], [0.729, 1.865, 22.94], [4.246, 8.551, 24.468], [3.233, 5.295, 16.564], [0.773, 6.566, 20.648], [5.984, 4.452, 24.036], [7.739, 8.551, 24.466], [5.99, 8.235, 22.645], [6.862, 8.682, 15.481], [7.327, 7.857, 13.506], [9.482, 5.711, 22.461], [2.666, 5.699, 20.357], [4.739, 4.48, 15.183], [9.492, 9.704, 24.037], [9.493, 8.233, 22.653], [4.427, 4.451, 20.198], [4.359, 1.099, 17.219], [6.228, 2.509, 15.996], [0.744, 8.548, 24.474], [5.407, 9.447, 19.222], [2.508, 1.502, 16.212], [0.713, 2.781, 18.786], [7.735, 1.867, 22.936], [5.992, 9.701, 24.037], [7.618, 4.597, 20.385], [3.932, 7.079, 20.858], [5.987, 0.459, 22.454], [7.73, 5.744, 24.414], [7.739, 7.118, 22.941], [4.236, 0.492, 24.41], [2.481, 2.979, 22.656], [9.488, 0.458, 22.45], [2.476, 5.707, 22.458], [0.514, 9.575, 20.051], [0.475, 4.605, 12.164], [2.145, 3.652, 19.836], [3.524, 2.051, 14.604], [0.734, 5.74, 24.418], [2.491, 9.701, 24.042], [7.835, 9.802, 20.09], [9.482, 2.986, 22.648], [8.514, 6.135, 13.889], [8.034, 7.176, 20.907], [10.481, 6.795, 13.569], [3.97, 1.919, 11.897], [5.99, 7.729, 16.967], [8.097, 9.863, 12.712], [9.602, 4.491, 14.975], [3.112, 8.669, 14.356], [10.462, 4.037, 17.19], [6.037, 6.538, 19.523], [1.401, 2.857, 11.932], [7.096, 5.136, 15.514], [4.373, 9.158, 17.555], [2.402, 9.965, 15.793], [2.393, 6.459, 12.341], [7.63, 1.487, 12.832], [0.769, 1.58, 20.734], [3.23, 7.301, 16.006], [4.956, 9.918, 11.794], [4.798, 3.108, 13.529], [0.739, 8.061, 17.847], [9.164, 6.402, 18.384]]}, "run_times": ["melt and quench of 2 cells with the learned potential PET-MAD, 64 runs (166 atoms): 2,063 to 6,003 s each on 4 vCPUs (AMD EPYC, Intel Xeon).", "r²SCAN relaxation, 128 runs (166 atoms): 557 to 3,109 s each on 16 vCPUs (AMD EPYC, Intel Xeon).", "HSE06 single point, 4 runs (166 atoms): 847 to 1,569 s each on 16 vCPUs (AMD EPYC, Intel Xeon)."]}